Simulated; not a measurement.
{"formula": "Sc2Ir6P", "space_group": "Fm-3m", "property": "Mössbauer parameters", "of": {"nucleus": "193Ir"}, "method": {"name": "r²SCAN", "program": "dft", "known_error": "These runs use's own PAW data, which differ from the ground state's."}, "notes": ["Spin–orbit coupling is left out, which can move the gradients at and beside Ir. In our tests it moved some heavy elements' by next to nothing, and Bi's in Bi₂Se₃ by over half."], "values": {"sites": {"Ir": {"isomer_shift_mm_per_s": 0.01, "quadrupole_splitting_mm_per_s": -0.6, "Vzz_1e21_V_per_m2": -3.89, "asymmetry": 0, "Vzz_axis": "along ⟨100⟩ (towards a neighbouring P)"}}}, "structure": {"cell": {"a": 8.229}, "sites": [["Sc", "8c", 0.25, 0.25, 0.25], ["Ir", "24e", 0.2677, 0, 0], ["P", "4a", 0, 0, 0]], "relaxed_in": "r²SCAN", "starting_structure": "a calculated one from the Alexandria database"}, "ground_state": {"method": "r²SCAN", "program": "dft", "energy_above_hull_meV_per_atom": 40, "magnetic_order": "none"}, "notes_on_the_results": {"notes": ["The parameters are for atoms at rest. Velocities are for the γ ray of 73 keV. The splitting has the sign of eQVzz, for the ground level's tabulated quadrupole moment Q of +751 mb (Stone, IAEA, INDC(NDS)-0833, 2021).", "By Löwdin's projections in the DFT code, Ir's d orbitals hold 8.06 electrons, and dxy + dx²−y² − (dxz + dyz)/2 − dz² is +0.24, with z along the axis of Vzz. These counts move charge from anions to cations, so they compare only between sites with like neighbours, and to about 0.03 electron. A positive imbalance makes Vzz more positive, but uneven p orbitals, which aren't counted, often outweigh it.", "The isomer shift is against Ir metal, from the density at the nucleus by a straight line that is fitted to the measured shifts of 7 sites. So few sites make the known error itself unsure, and five of them are complex ions, which we calculated in salts of our own choice."]}, "run_times": {"this_property": ["r²SCAN single point with electric field gradients (9 atoms, 14×14×14 k-mesh): 21 s on 4 vCPUs (Intel Xeon).", "r²SCAN single point with electric field gradients on a coarser k-mesh as a check (9 atoms, 11×11×11 k-mesh): 11 s on 4 vCPUs (Intel Xeon).", "r²SCAN single point (9 atoms, 9×9×9 k-mesh): 11 s on 4 vCPUs (AMD EPYC).", "Together these used 2.9 vCPU-minutes."]}}